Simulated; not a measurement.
{"formula": "MoB2O6", "space_group": "C2", "property": "relaxed structure and formation energy", "method": {"name": "r²SCAN", "program": "dft", "known_error": "On oxides and halides in our tests, it missed measured formation enthalpies by 0.07 eV per atom and volumes by 1% on average. Its competing phases and elements may have used any of our builds. Put on one zero, their energies agreed within 0.13 meV per atom in nine of ten, but about one magnetic run in fifty ended in another state."}, "notes": ["A learned potential took the relaxation's first steps, and DFT finished it. No distortion of lower symmetry was looked for, except any that an order of spins or orbitals brings, so the crystal may be unstable against one.", "The hull is built from a list of measured and predicted phases of these elements, in the same method. Most of those were relaxed by a learned potential and then loosely by DFT, which in a few left the potential's cell as it was.", "In our tests the cohesive energies of 22 transition metals missed by 0.4 eV per atom on average, and a compound carries its elements' errors in proportion.", "A label such as O1 counts that element's sites, in the structure's order.", "The formation energy is relative to bcc Mo, α-rhombohedral B and O₂ molecules.", "Our list of phases has no other structure of this formula, so none was compared.", "In a wide-gap oxide of Ti, V, Nb, Ta, Mo or W, the gap in r²SCAN is typically 0 to 15% below the measured edge of absorption, by our tests."], "values": {"formation_energy_eV_per_atom": -2.262, "energy_above_hull_meV_per_atom": 71, "cohesive_energy_eV_per_atom": 6.16, "band_gap_eV": 3.12, "gap_is_direct": false, "least_direct_gap_eV": 3.22, "density_g_per_cm3": 3.65, "volume_Å3_per_atom": 10.78, "magnetic_order": "none", "dimensions_of_bonding": 3, "is_polar": true, "nearest_neighbours_Å": {"B–O": 1.4, "Mo–O": 1.76}, "neighbours": {"Mo": "4 O (2 at 1.76 and 2 at 1.77 Å) [MoO₄ tetrahedron]", "B": "4 O at 1.40 to 1.57 Å", "O1": "1 B at 1.52 Å and 1 Mo at 1.76 Å (B–O–Mo 153°)", "O2": "1 B at 1.57 Å and 1 Mo at 1.77 Å (B–O–Mo 133°)", "O3": "2 B at 1.40 and 1.41 Å (128° apart)"}, "lowest_mixture_of_other_formulas": [{"formula": "B2O3", "space_group": "P3_121", "share_of_atoms": 0.556, "formation_energy_eV_per_atom": -2.544, "structure_is_from": "the Materials Project"}, {"formula": "MoO3", "space_group": "P2_1/c", "share_of_atoms": 0.444, "formation_energy_eV_per_atom": -2.069, "structure_is_from": "the Materials Project"}], "energy_above_that_mixture_meV_per_atom": 71}, "structure": {"cell": {"a": 8.753, "b": 4.339, "c": 5.11, "beta": 91.14}, "sites": [["Mo", "2a", 0, 0, 0], ["B", "4c", 0.2426, 0.3461, 0.3737], ["O", "4c", 0.1006, 0.2436, 0.2196], ["O", "4c", 0.1281, 0.7688, 0.8231], ["O", "4c", 0.2368, 0.6698, 0.3992]], "relaxed_in": "r²SCAN", "before_relaxation": {"source": "a calculated one from the Open Quantum Materials Database", "space_group": "C2", "cell": {"a": 8.691, "b": 4.292, "c": 5.056, "beta": 91.94}, "sites": [["Mo", "2a", 0, 0, 0], ["B", "4c", 0.241, 0.3602, 0.3735], ["O", "4c", 0.0959, 0.2559, 0.2278], ["O", "4c", 0.1317, 0.7676, 0.822], ["O", "4c", 0.2361, 0.6899, 0.3902]]}}, "notes_on_the_results": {"notes": ["Through its 4 O, Mo shares corners with 4 B. Through its 4 O, B shares corners with 2 Mo and 2 B (B–O–B 128°).", "The MoO₃ in the mixture lies 28 meV per atom below a measured form, which is in space group Pnma (COD 9014987).", "No moments survive from a start with parallel spins.", "The band gap is indirect, from a point near k = (0, 0.25, 0.5) to Γ. The least direct gap lies at the zone-boundary point k = (0, 0, 0.5). Here k is in the reciprocal axes of the conventional cell."]}, "run_times": {"relaxation_and_ground_state": ["The learned potential PET-MAD, first guess at the structure, which DFT may not use (9 atoms): 17 s on 4 vCPUs (AMD EPYC).", "r²SCAN single point, 2 runs (9 atoms): 11 s (120 k-points, spin-polarised) and 15 s (480 k-points) on 4 vCPUs (AMD EPYC).", "r²SCAN relaxation (9 atoms, 120 k-points, 8 steps): 14 s on 4 vCPUs (AMD EPYC).", "r²SCAN single point with band energies, 2 runs (9 atoms, 120 k-points): 7 s (bands at 21 k-points) and 12 s (bands at 147 k-points) on 4 vCPUs (AMD EPYC).", "Together these used 5.1 vCPU-minutes."]}}